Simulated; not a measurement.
{"formula": "ZrPdZn", "space_group": "P6_3/mmc", "property": "orbital make-up of the electronic states", "method": {"name": "r²SCAN, with Löwdin's projections of the states", "program": "our DFT code", "known_error": "In our tests on 61 crystals, our DFT code and VASP agreed within 0.05 eV on a centre and 1 point on a share nine times in ten, but another choice of orbitals often changes a share by 10 to 60% of itself, and typically moves a centre by 0.1 eV, or by 0.3 for an early metal's d and 0.7 for a metal's p."}, "notes": ["Our DFT code projects the states on free atoms' orbitals, made orthogonal by Löwdin's method, and our own script averages over energy, so counts and shares are approximate.", "A shell's centre is the mean energy of the middle 80% of its filled states, over all its element's atoms, and its marks are the means around their 10% and 90% points. Its count includes its share of the bonds, so a formally empty shell has one too.", "In our tests against measurement (in arXiv:1505.05245 and arXiv:2007.11150), r²SCAN put the d states of Zn and Cd 1.6 to 3.2 eV too high.", "Energies are from the Fermi level, and states are counted down to −12 eV, or −17 for Zr 4d and Zn 3d. A shell may have gaps between its marks, so its centre is a mean and needn't be a level. Weight in a distant band can pull a mark far out, and the centre too.", "Densities of states are of both spins, and are converged to about 5%, except beside narrow peaks and in dips. Those at the Fermi level are averaged over about 0.1 eV, so beside a steep edge they take in its tail.", "The rest of the states lies in shells that aren't named, such as most elements' outer s, or in no orbital, as between the atoms. Most metals' empty p shells aren't projected on, so their neighbours' counts and shares take in part of that weight."], "values": {"filled_shells": {"Zr 4d": {"electrons_per_atom": 3.3, "centre_eV": -1.93, "lower_mark_eV": -5.1, "upper_mark_eV": -0.2}, "Pd 4d": {"electrons_per_atom": 9.3, "centre_eV": -3.36, "lower_mark_eV": -4.7, "upper_mark_eV": -2.1}, "Zn 3d": {"electrons_per_atom": 9.9, "centre_eV": -7.21, "lower_mark_eV": -7.3, "upper_mark_eV": -6.9}}, "states_at_the_fermi_level_per_eV_per_atom": 0.64, "mean_states_per_eV_per_atom_in_ranges_from_the_fermi_level": {"−1.5 to 0 eV": 0.63, "−0.3 to 0 eV": 0.85, "0 to 0.3 eV": 0.48, "0 to 1.5 eV": 0.46}, "shares_at_the_fermi_level_percent": {"Zr 4d": 60, "Pd 4d": 12, "the rest": 28}, "states_at_the_fermi_level_per_eV_per_atom_of_its_element": {"Zr 4d": 1.15, "Pd 4d": 0.23, "Zn 3d": 0.009}}, "structure": {"cell": {"a": 4.527, "c": 5.621}, "sites": [["Zr", "2a", 0, 0, 0], ["Pd", "2c", "1/3", "2/3", 0.25], ["Zn", "2d", "1/3", "2/3", 0.75]], "relaxed_in": "r²SCAN", "starting_structure": "a calculated one from the Alexandria database"}, "ground_state": {"method": "r²SCAN", "program": "our DFT code", "energy_above_hull_meV_per_atom": 0, "magnetic_order": "none"}, "notes_on_the_results": {"notes": ["Within 1.5 eV of the Fermi level the density of states, per eV and atom and averaged over about 0.1 eV, is highest (1.00) at −0.30 eV. It stays above half of that from −0.97 to +0.13 eV. Within 1.5 eV of the Fermi level it is lowest (0.29) at +0.50 eV."]}, "run_times": {"this_property": ["Our DFT code, r²SCAN single point with density of states (6 atoms, 567 k-points, 3,468-point k-mesh for the density of states): 23 s on 4 vCPUs (AMD EPYC)."]}}